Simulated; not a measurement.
{"formula": "Sc4RhCu2In", "space_group": "R-3m", "property": "relaxed structure and formation energy", "method": {"name": "r²SCAN", "program": "dft", "known_error": "On alloys and other crystals with few anions or none in our tests, it missed measured formation enthalpies by 0.05 eV per atom and volumes by 1.5% on average. Its competing phases and elements may have used any of our builds. Put on one zero, their energies agreed within 0.13 meV per atom in nine of ten, but about one magnetic run in fifty ended in another state."}, "notes": ["A learned potential took the relaxation's first steps, and DFT finished it. No distortion of lower symmetry was looked for, except any that an order of spins or orbitals brings, so the crystal may be unstable against one.", "The hull is built from a list of measured and predicted phases of these elements, in the same method. Most of those were relaxed by a learned potential and then loosely by DFT, which in a few left the potential's cell as it was.", "In our tests the cohesive energies of 22 transition metals missed by 0.4 eV per atom on average, and a compound carries its elements' errors in proportion.", "The states at the Fermi level are averaged over about 0.1 eV.", "A label such as Sc1 counts that element's sites, in the structure's order.", "The formation energy is relative to hcp Sc (ferromagnetic in r²SCAN, unlike the real metal; the moments lower that metal by about 40 meV per Sc atom), fcc Rh, fcc Cu and tetragonal In.", "Our list of phases has no other structure of this formula, so none was compared."], "values": {"formation_energy_eV_per_atom": -0.525, "energy_above_hull_meV_per_atom": 32, "cohesive_energy_eV_per_atom": 4.49, "band_gap_eV": 0.0, "states_at_fermi_level_per_eV_per_atom": 0.6, "unenhanced_sommerfeld_coefficient_mJ_per_K2_per_mol_of_atoms": 1.42, "density_g_per_cm3": 5.96, "volume_Å3_per_atom": 18.26, "magnetic_order": "none", "dimensions_of_bonding": 3, "is_polar": false, "nearest_neighbours_Å": {"Sc–Rh": 2.66, "Sc–Cu": 2.77, "Sc–In": 2.95}, "neighbours": {"Sc1": "1 Rh at 2.66 Å, 4 Cu (3 at 2.77 and 1 at 2.94 Å), 3 In at 2.95 Å and 6 Sc (3 at 3.28 and 3 at 3.58 Å)", "Sc2": "3 Rh at 2.83 Å, 4 Cu (1 at 2.87 and 3 at 2.99 Å), 1 In at 3.03 Å and 6 Sc (3 at 3.15 and 3 at 3.28 Å)", "Rh": "8 Sc (2 at 2.66 and 6 at 2.83 Å) [cube]", "Cu": "8 Sc at 2.77 to 2.99 Å and 3 In at 3.24 Å", "In": "8 Sc (6 at 2.95 and 2 at 3.03 Å) and 6 Cu at 3.24 Å"}, "shortest_distances_of_other_pairs_Å": {"Rh–Cu": 3.4}, "lowest_mixture_of_other_formulas": [{"formula": "Sc2Cu2In", "space_group": "P4_2/mnm", "share_of_atoms": 0.312, "formation_energy_eV_per_atom": -0.421, "structure_is_from": "OQMD"}, {"formula": "ScCu", "space_group": "Pm-3m", "share_of_atoms": 0.25, "formation_energy_eV_per_atom": -0.27, "structure_is_from": "the Materials Project"}, {"formula": "ScRh", "space_group": "Pm-3m", "share_of_atoms": 0.25, "formation_energy_eV_per_atom": -1.075, "structure_is_from": "the Materials Project"}, {"formula": "Sc2In", "space_group": "P6_3/mmc", "share_of_atoms": 0.188, "formation_energy_eV_per_atom": -0.477, "structure_is_from": "the Materials Project"}], "energy_above_that_mixture_meV_per_atom": 32}, "structure": {"cell": {"a": 4.692, "c": 22.988}, "sites": [["Sc", "6c", 0, 0, 0.1157], ["Sc", "6c", 0, 0, 0.3683], ["Rh", "3a", 0, 0, 0], ["Cu", "6c", 0, 0, 0.2436], ["In", "3b", 0, 0, 0.5]], "relaxed_in": "r²SCAN", "before_relaxation": {"source": "a calculated one from the Alexandria database", "space_group": "R-3m", "cell": {"a": 4.723, "c": 23.126}, "sites": [["Sc", "6c", 0, 0, 0.1159], ["Sc", "6c", 0, 0, 0.3686], ["Rh", "3a", 0, 0, 0], ["Cu", "6c", 0, 0, 0.2435], ["In", "3b", 0, 0, 0.5]]}}, "notes_on_the_results": {"notes": ["No lower state came from starting with parallel spins."]}, "run_times": {"relaxation_and_ground_state": ["The learned potential PET-MAD, first guess at the structure, which DFT may not use (8 atoms): 11 s on 4 vCPUs (AMD EPYC).", "r²SCAN single point, 5 runs (8 atoms): from 8 s (256 k-points, light settings) to 21 s (784 k-points) on 4 vCPUs (AMD EPYC), summing to 66 s.", "r²SCAN relaxation (8 atoms, 256 k-points, 6 steps): 19 s on 4 vCPUs (AMD EPYC).", "r²SCAN single point with band energies (8 atoms, 338 k-points, bands at 154 k-points): 23 s on 4 vCPUs (AMD EPYC).", "Together these used 7.9 vCPU-minutes."]}}